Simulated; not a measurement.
{"formula": "SrCaZn2As3", "space_group": "C2/m", "property": "refractive index and optical absorption", "method": {"name": "r²SCAN by independent particles, moved to HSE06's gap, without excitons, local fields, phonons or spin–orbit coupling", "program": "dft", "known_error": "In our tests on 54 crystals with direct gaps over 1.2 eV, it missed the refractive index measured below the gap by 3% on average, while Abbe numbers were about a quarter too high, and absorption near the edge was often only half the measured."}, "notes": ["Local fields, which are strong in a molecule or a molecular ion, would lower the index most along its bonds, and can halve the birefringence.", "Coordinates of k are in the reciprocal axes of the conventional cell."], "structure": {"cell": {"a": 15.886, "b": 4.252, "c": 11.813, "beta": 126.95}, "sites": [["Sr", "4i", 0.1065, 0, 0.449], ["Ca", "4i", 0.2332, 0, 0.8364], ["Zn", "4i", 0.0883, 0, 0.1475], ["Zn", "4i", 0.4571, 0, 0.1833], ["As", "4i", 0.1177, 0, 0.9623], ["As", "4i", 0.3488, 0, 0.7087], ["As", "4i", 0.4206, 0, 0.3712]], "relaxed_in": "r²SCAN", "starting_structure": "a calculated one, made by putting other elements into a structure from the Materials Project or the Crystallography Open Database and relaxing it with the learned potential PET-OMat"}, "values": {"refractive_index_at_long_wavelengths": 3.26, "electronic_permittivity": 10.7, "refractive_index_at_589_nm": 3.52, "refractive_index_at_589_nm_by_polarisation": {"at 58° from c": 3.47, "along b": 3.61, "at 21° from a": 3.61}, "birefringence_at_long_wavelengths": 0.184, "birefringence_at_589_nm": 0.141, "abbe_number": null, "onset_of_direct_absorption_at_1_per_μm_eV": 1.33, "onset_above_band_gap_eV": 0.5, "onset_of_direct_absorption_at_10_per_μm_eV": 1.86, "direct_absorption_at_589_nm_per_μm": 15, "efficiency_of_an_ideal_solar_cell_0.5_μm_thick_by_direct_absorption_percent": 20.1}, "ground_state": {"method": "r²SCAN", "program": "dft", "energy_above_hull_meV_per_atom": 3, "magnetic_order": "none"}, "notes_on_the_results": {"notes": ["Every transition is moved up by 0.34 eV, which makes the least direct gap 0.87 eV, as in HSE06. The band gap in HSE06 is 0.83 eV, and without phonons nothing is absorbed between the two.", "The transition across r²SCAN's least direct gap, at a point near k = (0.27, 0, 0.22), is weak: its Kane energy 2|p|²/m is 0.22 eV, as a mean over polarisations. The first transition at that point whose mean Kane energy is 1 eV or more lies 0.97 eV higher.", "Direct absorption that is under 1 per μm, but can still matter in a thick piece, begins at the least direct gap of 0.87 eV.", "Some polarisation reaches 1 per μm at 0.88 eV, and at 1.42 eV all of them do, a spread of 0.54 eV. The first polarisation lies along b and the last at 48° from c, 90° apart. In between, the strongest absorption falls back to 0.69 per μm, at 1.22 eV.", "Up to 8 eV, the mean ε₂, smoothed by 0.1 eV, has a peak of 17 at 4.1 eV.", "Light of 589 nm lies above the direct gap, so the index there is the real part of a complex one, which we haven't tested and which can change fast with the wavelength. The mean index doesn't rise from 656 nm to 486, where it is 3.84 and 3.71, so it has no Abbe number.", "Sunlight (AM1.5G) offers 52.8 mA/cm² above the band gap of 0.83 eV, of which a film 500 nm thick on a mirror, with no reflection at its front, absorbs 40.5. With only the radiative loss of a perfect absorber with that gap, a film's efficiency would be 20.1%.", "The onsets share the error of HSE06's gap. In our tests on 27 semiconductors to which it gave under 1 eV, HSE06 missed the measured gap by 0.2 eV on average.", "The remaining notes are on the crystal's structure and ground state.", "At its size, the gap in r²SCAN is typically 20 to 40% too narrow, by our tests, and can be under half the real one."]}, "run_times": {"this_property": ["HSE06 single point with band energies (14 atoms, 60 k-points, bands at 6 k-points): 29 s on 16 vCPUs (AMD EPYC).", "r²SCAN single point with independent-particle optics (14 atoms, 108 k-points, 169 bands, k·p interpolation between the k-points): 2.6 min on 4 vCPUs (AMD EPYC).", "r²SCAN single point with independent-particle optics (14 atoms, 108 k-points, 1 k-point for the optics, 41 empty bands): 51 s on 4 vCPUs (AMD EPYC).", "Together these used 21 vCPU-minutes."]}}